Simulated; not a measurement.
{"material": "Pt(111) on CdF₂(111) (fluorite structure)", "family": "metal films on oxides and halides", "design": {"metal": "Pt(111)", "substrate": "CdF2(111)"}, "interface": "Pt(111) on CdF₂(111) (fluorite structure)", "metal_structure": "fcc", "model": "A clean film on a clean face, at 0 K. It is strained to a common cell with at least six of its atoms to a layer, and never to a smaller one or a multiple of that, even where the two lattices match, so it usually meets the face at many different sites. The work of adhesion is the work to part them, or twice the metal's surface energy if that is less. The contact angle follows from it by the Young–Dupré equation.", "method": "r²SCAN+rVV10 with PAW at 450 eV, in the DFT code. The learned potential PET-MAD searched for the face's reconstruction and the film's placing, and DFT relaxed the lowest that it found, with the ceramic's lower half held and the film's outer layers rigid. There is no dipole correction. Each material's crystal and surface energy, and an insulator's band edges, were calculated once beforehand, and aren't among this design's timed runs.", "check_against_measurements": {"summary": "The work of adhesion was compared with published wetting, mostly read at second hand (Harding 1970, Ogino 1973, Li 1992, Gladkikh 2015, and others). Nearly all is of liquid drops, whose works were divided by 0.78, the median ratio of the liquids' measured tensions to the calculated surface energies. On 46 pairs, changes were 0.73 J/m² off, against 0.84 for predicting none, but changes of substrate alone were no better than predicting none, and Fe, Co and Ni on silica came out about 1 J/m² too low. So the least change is supported only for a change of metal. A single contact angle, fitted to all pairs, does better, at 0.60. Pairs that reacted in the laboratory were left out, though some are allowed here, such as Ti on MgO. The angle was not scored, and the height and the barrier are unchecked. Three pairs that were found later, on Y₂O₃ and BaTiO₃, were missed by 0.4 to 0.6 J/m², and leave those figures nearly as they are. Only 16 of the listed crystals were compared, so the rest are unchecked, as are films of Sb, Bi and compounds.", "properties": {"work of adhesion": {"bar": "missed, with an error in a change of 0.73 J/m² where at most 0.45 was allowed, and 73% of signs right where 80% were needed", "least_change_taken_as_resolved": "0.8 J/m²"}}, "failed": {"a work of adhesion's change between two substrates": "an error in a change of 0.68 J/m², against a bar of 0.45 and 0.60 for predicting no change"}}, "work_of_adhesion_J_per_m2": 0.72, "work_to_part_J_per_m2": 0.72, "work_to_part_before_sides_relax_J_per_m2": 0.78, "work_to_part_by_PET_MAD_J_per_m2": 0.44, "contact_angle_degrees": 131, "metal_surface_energy_J_per_m2": 2.1, "ceramic_surface_energy_mean_of_both_faces_J_per_m2": 0.61, "first_layer_above_highest_ceramic_atom_angstrom": 2.31, "first_layer_to_nearest_ceramic_atom": {"Pt–F": {"least_angstrom": 2.32, "mean_angstrom": 2.8}, "Pt–Cd": {"least_angstrom": 3.09, "mean_angstrom": 3.44}}, "in_the_top_angstrom_of_a_cell_of_the_bare_face": "1 F and 1 Cd", "area_angstrom2": 87.2, "film_principal_strains": [0.0027, 0.0027], "angle_as_laid_between_film_shortest_in_plane_bond_and_face_shortest_repeat_degrees": 5.2, "k_mesh": [3, 3, 1], "electron_barrier_with_HSE06_edges_eV": 1.36, "ceramic_HSE06_gap_on_its_mesh_eV": 5.28, "barrier_range_over_the_middle_atoms_eV": 0.2, "barrier_definition": "The bulk's HSE06 conduction edge, lined up on the electrostatic potential at the slab's middle atoms, less the slab's r²SCAN+rVV10 Fermi level. The range is the span of those atoms' line-ups. That span is between single sites of a thin, relaxed slab, and isn't the mean's error. In 173 test designs the innermost atoms alone moved the mean by at most about 0.25 eV.", "bulk_HSE06_and_r2SCAN_edges_seconds_on_16_CPUs": 9, "crystals": ["CdF₂ is indexed in Fm-3m, with a = 5.364 Å, as DFT relaxed it. It started from the Crystallography Open Database's entry 9009006, which PET-MAD relaxed first."], "structure_relaxed_by_PET_MAD": {"cell_angstrom": [[-1.897, 9.855, 0.0], [-7.586, -6.57, 0.0], [0.0, 0.0, 28.06]], "elements": ["F", "F", "F", "F", "F", "F", "F", "Cd", "Cd", "Cd", "Cd", "Cd", "Cd", "Cd", "F", "F", "F", "F", "F", "F", "F", "F", "F", "F", "F", "F", "F", "F", "Cd", "Cd", "Cd", "Cd", "Cd", "Cd", "Cd", "F", "F", "F", "F", "F", "F", "F", "F", "F", "F", "F", "F", "F", "F", "Cd", "Cd", "Cd", "Cd", "Cd", "Cd", "Cd", "F", "F", "F", "F", "F", "F", "F", "Pt", "Pt", "Pt", "Pt", "Pt", "Pt", "Pt", "Pt", "Pt", "Pt", "Pt", "Pt", "Pt", "Pt", "Pt", "Pt", "Pt", "Pt", "Pt", "Pt", "Pt", "Pt", "Pt", "Pt", "Pt", "Pt", "Pt", "Pt", "Pt", "Pt", "Pt", "Pt", "Pt", "Pt", "Pt", "Pt", "Pt", "Pt", "Pt", "Pt", "Pt", "Pt", "Pt", "Pt", "Pt", "Pt", "Pt", "Pt", "Pt", "Pt", "Pt", "Pt"], "positions_angstrom": [[-3.796, 2.188, 5.5], [-1.899, 5.473, 5.5], [-7.589, 2.188, 5.5], [-1.899, -1.097, 5.5], [-7.589, -4.382, 5.5], [-5.692, -1.097, 5.5], [-5.692, 5.473, 5.5], [-5.692, 1.092, 6.283], [-3.796, 4.377, 6.283], [-1.899, 7.662, 6.283], [-3.796, -2.193, 6.283], [-1.899, 1.092, 6.283], [-7.589, -2.193, 6.283], [-7.589, 4.377, 6.283], [-7.588, -0.002, 7.06], [-5.692, 3.282, 7.06], [-3.795, 6.568, 7.06], [-5.692, -3.288, 7.06], [-3.795, -0.002, 7.06], [-1.899, 3.282, 7.06], [-1.899, 9.853, 7.06], [-5.691, 1.094, 8.609], [-3.794, 4.379, 8.609], [-1.897, 7.664, 8.609], [-3.794, -2.191, 8.609], [-1.897, 1.094, 8.609], [-7.587, -2.191, 8.609], [-7.587, 4.379, 8.609], [-7.586, 0.0, 9.387], [-5.69, 3.285, 9.387], [-3.793, 6.57, 9.387], [-5.69, -3.285, 9.387], [-3.793, 0.0, 9.387], [-1.897, 3.285, 9.387], [0.0, 0.0, 9.387], [-3.79, 2.18, 10.211], [-1.9, 5.467, 10.205], [-7.577, 2.2, 10.21], [-1.894, -1.094, 10.196], [-7.582, -4.379, 10.24], [-5.706, -1.091, 10.216], [-5.691, 5.479, 10.208], [-7.628, 0.035, 11.77], [-5.653, 3.292, 11.768], [-3.79, 6.579, 11.766], [-5.659, -3.254, 11.787], [-3.803, -0.03, 11.764], [-1.93, 3.272, 11.782], [-1.886, 9.816, 11.775], [-3.794, 2.173, 12.512], [-1.899, 5.461, 12.485], [-7.567, 2.202, 12.51], [-1.894, -1.087, 12.471], [-7.584, -4.381, 12.528], [-5.712, -1.084, 12.513], [-5.696, 5.478, 12.494], [-5.69, 1.088, 13.274], [-3.808, 4.427, 13.358], [-1.929, 7.638, 13.402], [-3.747, -2.18, 13.385], [-1.892, 1.07, 13.286], [-7.603, -2.184, 13.251], [-7.584, 4.381, 13.258], [-7.888, 7.919, 15.766], [-6.721, 5.38, 15.76], [-5.545, 2.85, 15.765], [-6.277, 10.195, 15.766], [-9.476, 5.641, 15.764], [-8.297, 3.122, 15.757], [-9.03, 10.441, 15.762], [-11.077, 3.386, 15.739], [-9.904, 0.841, 15.688], [-10.637, 8.15, 15.751], [-5.125, 7.656, 15.694], [-11.521, -1.464, 15.7], [-12.252, 5.88, 15.766], [-7.723, 9.516, 18.065], [-6.557, 6.984, 18.044], [-5.388, 4.469, 18.044], [-6.119, 11.799, 18.066], [-9.327, 7.245, 18.07], [-8.171, 4.719, 18.069], [-7.003, 2.194, 18.063], [-10.938, 4.98, 18.066], [-9.78, 2.451, 18.023], [-8.601, -0.077, 18.034], [-12.541, 2.693, 18.025], [-11.37, 0.174, 17.925], [-12.094, 7.509, 18.045], [-7.577, 11.13, 20.294], [-6.41, 8.603, 20.294], [-5.243, 6.076, 20.294], [-4.076, 3.549, 20.294], [-9.182, 8.856, 20.294], [-8.015, 6.329, 20.294], [-6.848, 3.802, 20.294], [-10.787, 6.581, 20.294], [-9.62, 4.054, 20.294], [-8.452, 1.528, 20.294], [-12.391, 4.307, 20.294], [-11.224, 1.78, 20.294], [-10.057, -0.747, 20.294], [-7.869, 7.929, 22.56], [-6.702, 5.402, 22.56], [-5.534, 2.875, 22.56], [-6.264, 10.203, 22.56], [-9.474, 5.655, 22.56], [-8.306, 3.128, 22.56], [-9.036, 10.456, 22.56], [-11.078, 3.38, 22.56], [-9.911, 0.854, 22.56], [-10.641, 8.182, 22.56], [-5.097, 7.676, 22.56], [-11.516, -1.421, 22.56], [-12.246, 5.908, 22.56]]}, "structure_relaxed_by_DFT": {"cell_angstrom": [[-1.897, 9.855, 0.0], [-7.586, -6.57, 0.0], [0.0, 0.0, 28.06]], "elements": ["F", "F", "F", "F", "F", "F", "F", "Cd", "Cd", "Cd", "Cd", "Cd", "Cd", "Cd", "F", "F", "F", "F", "F", "F", "F", "F", "F", "F", "F", "F", "F", "F", "Cd", "Cd", "Cd", "Cd", "Cd", "Cd", "Cd", "F", "F", "F", "F", "F", "F", "F", "F", "F", "F", "F", "F", "F", "F", "Cd", "Cd", "Cd", "Cd", "Cd", "Cd", "Cd", "F", "F", "F", "F", "F", "F", "F", "Pt", "Pt", "Pt", "Pt", "Pt", "Pt", "Pt", "Pt", "Pt", "Pt", "Pt", "Pt", "Pt", "Pt", "Pt", "Pt", "Pt", "Pt", "Pt", "Pt", "Pt", "Pt", "Pt", "Pt", "Pt", "Pt", "Pt", "Pt", "Pt", "Pt", "Pt", "Pt", "Pt", "Pt", "Pt", "Pt", "Pt", "Pt", "Pt", "Pt", "Pt", "Pt", "Pt", "Pt", "Pt", "Pt", "Pt", "Pt", "Pt", "Pt", "Pt", "Pt"], "positions_angstrom": [[-3.796, 2.188, 5.5], [-1.899, 5.473, 5.5], [-7.589, 2.188, 5.5], [-1.899, -1.097, 5.5], [-7.589, -4.382, 5.5], [-5.692, -1.097, 5.5], [-5.692, 5.473, 5.5], [-5.692, 1.092, 6.283], [-3.796, 4.377, 6.283], [-1.899, 7.662, 6.283], [-3.796, -2.193, 6.283], [-1.899, 1.092, 6.283], [-7.589, -2.193, 6.283], [-7.589, 4.377, 6.283], [-7.588, -0.002, 7.06], [-5.692, 3.282, 7.06], [-3.795, 6.568, 7.06], [-5.692, -3.288, 7.06], [-3.795, -0.002, 7.06], [-1.899, 3.282, 7.06], [-1.899, 9.853, 7.06], [-5.691, 1.094, 8.609], [-3.794, 4.379, 8.609], [-1.897, 7.664, 8.609], [-3.794, -2.191, 8.609], [-1.897, 1.094, 8.609], [-7.587, -2.191, 8.609], [-7.587, 4.379, 8.609], [-7.586, 0.0, 9.387], [-5.69, 3.285, 9.387], [-3.793, 6.57, 9.387], [-5.69, -3.285, 9.387], [-3.793, 0.0, 9.387], [-1.897, 3.285, 9.387], [0.0, 0.0, 9.387], [-3.789, 2.17, 10.179], [-1.893, 5.464, 10.16], [-7.568, 2.206, 10.172], [-1.896, -1.088, 10.141], [-7.583, -4.376, 10.225], [-5.714, -1.086, 10.183], [-5.696, 5.474, 10.159], [-7.645, 0.058, 11.726], [-5.629, 3.299, 11.727], [-3.79, 6.581, 11.683], [-5.634, -3.235, 11.736], [-3.807, -0.052, 11.721], [-1.955, 3.281, 11.739], [-1.881, 9.795, 11.721], [-3.79, 2.183, 12.539], [-1.899, 5.468, 12.471], [-7.572, 2.2, 12.52], [-1.888, -1.09, 12.44], [-7.586, -4.375, 12.552], [-5.7, -1.087, 12.53], [-5.698, 5.482, 12.477], [-5.687, 1.091, 13.154], [-3.807, 4.49, 13.286], [-1.982, 7.621, 13.321], [-3.688, -2.203, 13.312], [-1.89, 1.056, 13.164], [-7.601, -2.172, 13.116], [-7.581, 4.383, 13.126], [-7.89, 7.935, 15.635], [-6.711, 5.397, 15.638], [-5.539, 2.861, 15.644], [-6.274, 10.203, 15.642], [-9.472, 5.647, 15.634], [-8.288, 3.129, 15.634], [-9.033, 10.45, 15.641], [-11.07, 3.385, 15.63], [-9.896, 0.853, 15.611], [-10.643, 8.161, 15.635], [-5.124, 7.678, 15.612], [-11.518, -1.452, 15.616], [-12.25, 5.881, 15.64], [-7.724, 9.516, 17.921], [-6.561, 6.989, 17.912], [-5.392, 4.47, 17.912], [-6.119, 11.795, 17.921], [-9.329, 7.243, 17.926], [-8.169, 4.719, 17.925], [-7.001, 2.192, 17.92], [-10.934, 4.975, 17.925], [-9.774, 2.444, 17.898], [-8.605, -0.084, 17.906], [-12.537, 2.689, 17.898], [-11.374, 0.167, 17.85], [-12.099, 7.5, 17.914], [-7.581, 11.12, 20.15], [-6.414, 8.593, 20.15], [-5.247, 6.066, 20.15], [-4.079, 3.539, 20.15], [-9.186, 8.846, 20.15], [-8.018, 6.318, 20.15], [-6.851, 3.792, 20.15], [-10.79, 6.571, 20.15], [-9.623, 4.044, 20.15], [-8.456, 1.517, 20.15], [-12.395, 4.297, 20.15], [-11.228, 1.77, 20.15], [-10.061, -0.757, 20.15], [-7.873, 7.919, 22.416], [-6.706, 5.392, 22.416], [-5.538, 2.865, 22.416], [-6.268, 10.193, 22.416], [-9.477, 5.645, 22.416], [-8.31, 3.118, 22.416], [-9.04, 10.446, 22.416], [-11.082, 3.37, 22.416], [-9.915, 0.844, 22.416], [-10.645, 8.172, 22.416], [-5.101, 7.666, 22.416], [-11.52, -1.431, 22.416], [-12.249, 5.897, 22.416]]}, "run_times": ["search of a film's placings with PET-MAD (115 atoms): 57 s on 16 vCPUs (AMD EPYC).", "r²SCAN+rVV10 relaxation of a slab, 5 runs (52 to 115 atoms): 31 to 384 s each on 16 vCPUs (AMD EPYC).", "r²SCAN+rVV10 levels of a slab (115 atoms): 143 s on 16 vCPUs (Intel Xeon)."]}